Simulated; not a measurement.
{"formula": "CsVP2O7", "space_group": "P2_1/c", "property": "orbital make-up of the electronic states", "method": {"name": "r²SCAN+U (U = 1 eV on V), with Löwdin's projections of the states", "program": "our DFT code", "known_error": "In our tests on eleven compounds of Cr to Ni, VASP's U, which acts on other orbitals than our DFT code's, gave the d states 1 to 9 points more of the valence edge, in one made the lowest empty state another band's, and moved the d states' centre up by up to 0.4 eV and the anion's p down by up to 0.6 in the five where those were compared, while another choice of orbitals often changes a share by 10 to 60% of itself."}, "notes": ["Our DFT code projects the states on free atoms' orbitals, made orthogonal by Löwdin's method, and our own script averages over energy, so counts and shares are approximate.", "A shell's centre is the mean energy of the middle 80% of its filled states, over all its element's atoms, and its marks are the means around their 10% and 90% points. Its count includes its share of the bonds, so a formally empty shell has one too.", "What a shell has below the lowest energy that is counted, as in the 2s bands of N, O and F, is left out, so its count can be short.", "Energies are from the valence-band top, and states are counted down to −12 eV, or −17 for Cs 5p. A shell may have gaps between its marks, so its centre is a mean and needn't be a level. Weight in a distant band can pull a mark far out, and the centre too.", "The U lowers the filled states of the shell that it acts on and raises the empty ones, so these figures depend on its size.", "The shares of the highest filled and the lowest empty state are means over any states that are degenerate with them. Those within 0.3 eV can differ, since a flatter band nearby can outweigh that state.", "The rest of the states lies in shells that aren't named, such as most elements' outer s, or in no orbital, as between the atoms. Most metals' empty p shells aren't projected on, so their neighbours' counts and shares take in part of that weight.", "The empty d shell of Cs isn't projected on, so the other atoms' shares take in part of that weight.", "These states are calculated without spin–orbit coupling, which would split Cs 5p.", "The remaining notes are on the crystal's structure and ground state.", "In our tests on oxides, the gap in r²SCAN with a U missed measured ones by 0.5 eV on average, and was about as often too wide as too narrow.", "r²SCAN+U can choose the wrong magnetic order, or give one to a crystal that really has none."], "caution": "The crystal's structure or ground state is in some doubt; see the notes after the results.", "structure": {"cell": {"a": 7.734, "b": 10.044, "c": 8.362, "beta": 104.84}, "sites": [["Cs", "4e", 0.1944, 0.202, 0.0403], ["V", "4e", 0.2409, 0.6012, 0.2589], ["P", "4e", 0.1345, 0.5949, 0.8337], ["P", "4e", 0.428, 0.6273, 0.6832], ["O", "4e", 0.0078, 0.004, 0.7672], ["O", "4e", 0.0986, 0.7384, 0.7716], ["O", "4e", 0.1575, 0.5847, 0.0177], ["O", "4e", 0.3218, 0.5497, 0.7998], ["O", "4e", 0.3219, 0.6005, 0.5074], ["O", "4e", 0.3861, 0.0661, 0.7726], ["O", "4e", 0.4402, 0.7272, 0.233]], "relaxed_in": "r²SCAN+U (U = 1 eV on V)", "starting_structure": "a measured one from the Crystallography Open Database"}, "values": {"filled_shells": {"Cs 5p": {"electrons_per_atom": 6.0, "centre_eV": -7.32, "lower_mark_eV": -7.8, "upper_mark_eV": -5.6}, "V 3d": {"electrons_per_atom": 3.0, "centre_eV": -2.27, "lower_mark_eV": -7.1, "upper_mark_eV": -0.1}, "P 3p": {"electrons_per_atom": 1.1, "centre_eV": -6.84, "lower_mark_eV": -9.9, "upper_mark_eV": -3.7}, "O 2p": {"electrons_per_atom": 5.0, "centre_eV": -4.49, "lower_mark_eV": -8.2, "upper_mark_eV": -2.2}}, "shares_within_0.3_eV_of_the_valence_band_top_percent": {"V 3d": 75, "O 2p": 22, "P 3p": 1, "the rest": 2}, "shares_within_0.3_eV_of_the_conduction_band_bottom_percent": {"V 3d": 84, "O 2p": 12, "P 3p": 2, "the rest": 2}, "shares_of_the_highest_filled_state_percent": {"V 3d": 70, "O 2p": 27, "P 3p": 1, "the rest": 2}, "shares_of_the_lowest_empty_state_percent": {"V 3d": 87, "O 2p": 8, "P 3p": 2, "the rest": 2}, "other_spins_edge_below_the_valence_band_top_eV": 1.66, "other_spins_edge_above_the_conduction_band_bottom_eV": 1.28, "top_and_bottom_have_opposite_spins": false}, "ground_state": {"method": "r²SCAN+U", "program": "our DFT code", "energy_above_hull_meV_per_atom": 0, "magnetic_order": "ferromagnetic", "kind_of_order_is_decided_in_this_method": false}, "notes_on_the_results": {"notes": ["The highest energy at which Cs 5p holds most of the states is −7.18 eV, with no empty range between that and the next filled states.", "The remaining notes are on the crystal's structure and ground state.", "The magnetic order is undecided, since the lowest states are too close to rank with confidence.", "The gap depends on the order: in r²SCAN+U and on the same k-points, another state, with opposed spins and no net moment, has a gap that is 0.07 eV wider.", "The electrons with a U may settle in several states, and this is the lowest that a search found in this cell."]}, "run_times": {"this_property": ["Our DFT code, r²SCAN+U single point with density of states (44 atoms, 36 k-points, 336-point k-mesh for the density of states, spin-polarised): 5.1 min on 16 vCPUs (AMD EPYC)."]}}